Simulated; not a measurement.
{"property": "migration barrier, by several methods", "host": "BN", "host_structure": "zinc-blende", "defect": "interstitial As", "charge": -1, "unpaired_electrons": 0, "definition": "The highest point of the lowest path that was found on which the guest can travel without end in at least one direction, counted from the defect's lowest form (a form is a relaxed local minimum), at a fixed charge and spin. As for diffusion in equilibrium, the path needn't pass through that form, though a guest that starts there has to get out of it first. The guest may take a host atom's site while that atom stays beside it (within 3.3 Å for the lowest form, unless the path has a lower one, and about 4.7 Å on the way, or 0.3 Å more in the larger cell). It leaves out the energy to form the defect, and any trapping at others. That path is r²SCAN's, for travel in all three dimensions. A rough first look in r²SCAN tried the charges +5, +3, +1 and −1. This one was taken as the lowest of those over part of the gap. It needn't be the stable one at a given Fermi level.", "in_every_method": "The structures are r²SCAN's, in fixed supercells on the host's r²SCAN lattice, and the other methods' values are at those. A method shares the doubts of those that it builds on. There is no zero-point, thermal or spin–orbit term, and the two functionals have no added dispersion term. The values are for supercells with no spin polarisation, and a state with opposite moments on two parts of the defect can be lower. A charged cell has a uniform background, and no correction, which would nearly cancel in a barrier.", "check_against_measurements": "Only the two functionals were set against measurements of anything like this defect. The search can miss a lower form or path, which no later method would mend, and a measured barrier can include trapping or be along a harder direction.", "methods": [{"method": "r²SCAN", "program": "dft", "how": "Plane-wave PAW DFT, on the host's r²SCAN lattice, with the supercell fixed and all atoms free. Forms were relaxed from many starts and joined by climbing-image elastic bands, in r²SCAN at 420 eV, in 128 sites with one mean-value k-point. The search then went on from its low forms and hops in 432 sites with the Γ point. In all it took 172 relaxations and 186 bands in r²SCAN. r²SCAN's barrier is from single points on the deciding structures, at 520 eV with one mean-value k-point. Those runs were made earlier, and aren't among the times below.", "known_error": "It missed 10 loosely measured barriers of interstitials, most in nitrides, by 0.43 eV on average (at worst 1.15 too low).", "barrier_eV": 6.71}, {"method": "HSE06", "program": "dft", "how": "r²SCAN's value, plus the change from r²SCAN to HSE06 in self-consistent single points, in 128 sites at 520 eV with one mean-value k-point.", "known_error": "With its own structures it did about as well as r²SCAN on those.", "barrier_eV": 6.89}, {"method": "RPA+ on r²SCAN's orbitals", "program": "dft", "how": "r²SCAN's value, plus the change from r²SCAN to exact exchange with random-phase correlation and a local short-range correction, evaluated once on r²SCAN's orbitals. That is for the whole cell of 128 sites at 500 eV, without the cores' correlation, at the one k-point (½, ½, 0).", "known_error": "It wasn't checked on this sort of defect, and was no nearer than r²SCAN to other guests' measured barriers. Another k-point moved its change by up to 0.24 eV in a test with a small gap, and by 0.03 or less in four others.", "barrier_eV": 6.87, "each_run_with_its_scf": ["14.8 minutes on 32 vCPUs, with 22 GiB", "14.6 minutes on 32 vCPUs, with 22 GiB"]}, {"method": "RPA+ on HSE06's orbitals", "program": "dft", "how": "HSE06's value, plus the change from HSE06 to exact exchange with random-phase correlation and a local short-range correction, evaluated once on HSE06's orbitals. That is for the whole cell of 128 sites at 500 eV, without the cores' correlation, at the one k-point (½, ½, 0).", "known_error": "It wasn't checked on this sort of defect, and was no nearer than r²SCAN to other guests' measured barriers. Other k-points moved its change by up to 0.05 eV in five hops in Si and Ge.", "barrier_eV": 6.87, "each_run_with_its_scf": ["18.8 minutes on 32 vCPUs, with 28 GiB", "15.7 minutes on 32 vCPUs, with 28 GiB"]}, {"method": "CCSD(T) embedded in RPA+", "program": "dft", "how": "The value in RPA+ on HSE06's orbitals, plus the change when coupled cluster with singles, doubles and perturbative triples replaces it for 56 electrons on and around 1 As, 9 B and 5 N, in the same cell and at the same k-point. It keeps about 8 to 11 virtual natural orbitals for each occupied one, with an MP2 correction for more. The rest of the crystal stays in RPA+.", "known_error": "It wasn't checked on this sort of defect, and was no nearer than r²SCAN to other guests' measured barriers. A larger region or more virtual orbitals moved it by up to 0.03 eV in five simple closed-shell hops.", "barrier_eV": 6.79, "each_run_with_its_scf_and_rpa": ["40.9 minutes on 32 vCPUs, with 31 GiB", "37.7 minutes on 32 vCPUs, with 32 GiB"]}], "warnings_in_those_runs": {"correlation_precision": "With these settings, the correlated method runs partly below double precision."}, "structures": {"about": "r²SCAN's places in the smaller cell, in Å, of the atoms near the change, at the minimum and then at the saddle, where like atoms are paired by nearness. The saddle needn't lie beside the minimum, so the arrows needn't show a single hop, and an atom's periodic image may be nearer to the guest than the place that is shown. A star marks CCSD(T)'s region.", "unit_cell_ang": [[3.61, 0.0, 0.0], [0.0, 3.61, 0.0], [0.0, 0.0, 3.61]], "supercell_ang": [[0.0, 7.219, 7.219], [7.219, 0.0, 7.219], [7.219, 7.219, 0.0]], "atoms": ["As* 0.00 0.00 0.00 → 0.09 1.09 0.70", "B* 0.99 1.10 1.10 → 1.74 0.68 0.72", "N* 0.64 -1.77 -1.78 → -0.11 -1.82 -1.81", "N* -0.66 -1.63 -1.63 → -0.20 -0.46 -0.13", "B* 1.09 -2.68 -2.68 → 0.85 -2.60 -2.59", "B* 1.30 -0.92 -0.92 → 1.25 -0.50 -0.41", "B* -1.13 -2.63 -0.76 → -0.92 -2.62 -0.85", "B* -1.13 -0.77 -2.62 → -0.90 -0.84 -2.58", "B* -1.07 -0.97 1.11 → -0.96 -1.00 0.94", "N* 1.83 0.09 1.93 → 2.03 0.00 2.00", "N* 1.83 1.93 0.10 → 2.09 1.99 0.01", "N* 0.00 1.94 1.94 → -0.26 2.07 2.11", "B* -1.07 1.12 -0.97 → -1.00 1.11 -0.88", "B* 2.75 -0.82 1.02 → 2.82 -0.88 1.04", "B* 2.75 1.02 -0.82 → 2.83 1.02 -0.87", "B -0.91 2.81 1.00 → -1.04 2.91 1.03", "N 3.63 0.10 0.10 → 3.72 0.08 0.09", "N -1.99 -1.77 0.18 → -1.91 -1.80 0.10", "N 1.91 -1.73 -3.59 → 1.79 -1.72 -3.51", "N 1.90 -3.60 -1.72 → 1.79 -3.51 -1.71", "N -1.99 0.18 -1.77 → -1.85 0.11 -1.72", "N -1.90 -3.57 -1.71 → -1.83 -3.54 -1.72", "N -1.90 -1.71 -3.57 → -1.83 -1.71 -3.51", "N 1.97 0.15 -1.76 → 1.85 0.12 -1.72", "N -1.85 1.93 0.09 → -1.97 1.98 0.08", "N 1.96 -1.76 0.15 → 1.89 -1.75 0.15", "B 2.70 0.99 2.81 → 2.77 0.99 2.84", "B 2.70 2.81 0.99 → 2.78 2.83 0.99", "N 0.01 -3.49 -3.48 → -0.02 -3.52 -3.52", "B 0.89 2.80 -0.81 → 0.92 2.79 -0.81", "N -0.02 -1.76 1.94 → 0.00 -1.74 1.91", "B -0.91 1.00 2.81 → -1.00 1.01 2.87", "B -2.79 -0.79 -0.79 → -2.73 -0.82 -0.80", "B 0.89 2.83 2.83 → 0.87 2.82 2.82", "N -1.85 0.09 1.93 → -1.85 0.10 1.88", "B 2.78 -0.80 -2.66 → 2.69 -0.81 -2.61", "B 2.77 -2.66 -0.80 → 2.69 -2.61 -0.81", "B -2.76 -2.63 -2.63 → -2.72 -2.62 -2.61", "N -0.03 -3.48 0.07 → 0.00 -3.51 0.09", "N -0.03 0.06 -3.48 → 0.00 0.09 -3.50", "B 0.89 -0.81 2.80 → 0.93 -0.81 2.79", "N 3.60 1.89 1.90 → 3.65 1.90 1.91", "N -0.02 1.94 -1.76 → -0.01 1.92 -1.76", "B 0.90 -2.61 0.98 → 0.92 -2.62 0.99", "N -0.01 3.70 0.10 → -0.02 3.70 0.11", "B 0.90 -0.83 -4.39 → 0.89 -0.81 -4.40", "B 0.90 -4.39 -0.83 → 0.89 -4.41 -0.81", "B -0.91 -2.59 -4.39 → -0.92 -2.60 -4.39", "N 1.80 3.70 1.90 → 1.79 3.68 1.89", "N 1.80 1.90 3.70 → 1.79 1.89 3.69", "B -0.91 -4.39 -2.59 → -0.92 -4.42 -2.61", "B 4.52 1.00 1.00 → 4.56 0.99 1.00", "B 0.91 0.98 -2.61 → 0.90 0.98 -2.60", "B -2.73 1.00 1.00 → -2.77 1.01 0.99", "N -0.01 0.09 3.70 → 0.00 0.10 3.68", "N -3.65 -1.72 -1.71 → -3.63 -1.71 -1.71", "N 3.64 -1.72 -1.72 → 3.61 -1.71 -1.72"]}, "run_times": ["r²SCAN single point, in the DFT code, 2 runs (129 atoms): 8 s each on 16 vCPUs (AMD EPYC).", "HSE06 single point, in the DFT code, 2 runs (129 atoms): 30 to 35 s each on 16 vCPUs (AMD EPYC).", "RPA+ single point on r²SCAN's orbitals, in the DFT code, 2 runs (129 atoms): 875 to 888 s each on 32 vCPUs (AMD EPYC).", "RPA+ single point on HSE06's orbitals, in the DFT code, 2 runs (129 atoms): 942 to 1,131 s each on 32 vCPUs (AMD EPYC).", "CCSD(T) within RPA+ single point on HSE06's orbitals, in the DFT code, 2 runs (129 atoms): 2,263 to 2,456 s each on 32 vCPUs (AMD EPYC)."]}